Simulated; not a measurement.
{"material": "bilayer MnNiTe₄", "family": "van der Waals bilayers", "design": {"layer": "MnNiTe4"}, "method": "The DFT code. r²SCAN+rVV10 with PAW at 500 eV (700 eV for the lattice) and 0.1 eV of Gaussian smearing, on two layers in about 14 Å or more of vacuum. The lattice and atoms are relaxed, and again with the layers pressed up to 1.2 Å closer, and the lower minimum is kept. Then one layer is moved in steps of 0.1 to 0.25 Å, and the planes of atoms are nudged. Band gaps are found on a k-mesh, where any spin–orbit shift is r²SCAN's, and any shift to HSE06 is interpolated from a mesh that may be coarser.", "check_against_measurements": {"summary": "Against the shear modes of few-layer graphene, hBN and 18 stacks of chalcogenides, measured by Raman scattering or pump and probe, the mean shear stiffness was 38% off in a change between two of them, and it met the check's bar only without Bi₂Te₃ (Zhao et al., 2014), which had been set aside beforehand. It was too low in every case, and by 26 to 62% in the tellurides, among them MnBi₂Te₄ (Bartram et al., 2022), the only magnet or ternary, and one crystal's softer direction was threefold off (Froehlicher et al., 2017). Against breathing modes the normal stiffness was too low in 17 of 20 crystals, and most of its error is from Bi₂Te₃ and MnBi₂Te₄, whose measurements others contradict. The gap was 0.15 Å wider on average than 26 bulk crystals' (Crystallography Open Database), or 0.08 Å without the four whose outermost atoms are pnictogens. The work of separation missed its bar, and at 0.19 J/m² off in a change did no better than predicting none.", "properties": {"shear stiffness": {"bar": "met", "least_change_taken_as_resolved": "40%"}, "normal stiffness": {"bar": "missed, with an error in a change of 76% on all 20 crystals, against a bar of 28%, and 104% for predicting no change", "least_change_taken_as_resolved": "80%"}, "gap between the layers": {"bar": "missed, with an error in a change of 0.33 Å, against a bar of 0.15, and 0.64 for predicting no change", "least_change_taken_as_resolved": "0.35 Å"}}, "failed": {"work of separation": "an error in a change of 0.19 J/m², against a bar of 0.10 and 0.19 for predicting no change"}}, "no_result": "The electrons did not reach self-consistency.", "run_times": ["a step, with no result: 3,454 s on 16 vCPUs (AMD EPYC)."]}